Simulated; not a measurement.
{"formula": "Na2Mg2F7", "space_group": "Fd-3m", "property": "relaxed structure and formation energy", "method": {"name": "r²SCAN", "program": "dft", "known_error": "On oxides and halides in our tests, it missed measured formation enthalpies by 0.07 eV per atom and volumes by 1% on average. Its competing phases and elements may have used any of our builds. Put on one zero, their energies agreed within 0.13 meV per atom in nine of ten, but about one magnetic run in fifty ended in another state."}, "notes": ["A learned potential took the relaxation's first steps, and DFT finished it. No distortion of lower symmetry was looked for, except any that an order of spins or orbitals brings, so the crystal may be unstable against one.", "The hull is built from a list of measured and predicted phases of these elements, in the same method. Most of those were relaxed by a learned potential and then loosely by DFT, which in a few left the potential's cell as it was.", "The states at the Fermi level are averaged over about 0.1 eV.", "A label such as F1 counts that element's sites, in the structure's order.", "The formation energy is relative to bcc Na, hcp Mg and F₂ molecules.", "Our list of phases has no other structure of this formula, so none was compared.", "r²SCAN can give a metal moments that are too large, or that the real one lacks, and can choose the wrong order."], "caution": "Some of these results are doubtful; see the notes after them.", "values": {"formation_energy_eV_per_atom": -3.11, "energy_above_hull_meV_per_atom": 88, "cohesive_energy_eV_per_atom": 4.18, "band_gap_eV": 0.0, "states_at_fermi_level_per_eV_per_atom": 1.08, "unenhanced_sommerfeld_coefficient_mJ_per_K2_per_mol_of_atoms": 2.54, "density_g_per_cm3": 2.8, "volume_Å3_per_atom": 12.27, "magnetic_order": "ferromagnetic", "kind_of_order_is_decided_in_this_method": false, "net_moment_μB_per_formula_unit": 1.0, "dimensions_of_bonding": 3, "is_polar": false, "nearest_neighbours_Å": {"Mg–F": 1.96, "Na–F": 2.22}, "neighbours": {"Na": "8 F (2 at 2.22 and 6 at 2.56 Å, the nearest two 180° apart)", "Mg": "6 F at 1.96 Å [MgF₆ octahedron, angles 86 to 94°]", "F1": "4 Na at 2.22 Å", "F2": "2 Mg at 1.96 Å (135° apart) and 2 Na at 2.56 Å"}, "shortest_distances_of_other_pairs_Å": {"Na–Na": 3.63, "Na–Mg": 3.63, "Mg–Mg": 3.63}, "lowest_mixture_of_other_formulas": [{"formula": "NaMgF3", "space_group": "Pnma", "share_of_atoms": 0.909, "formation_energy_eV_per_atom": -3.513, "structure_is_from": "the Materials Project"}, {"formula": "F2", "space_group": "C2/c", "share_of_atoms": 0.091, "formation_energy_eV_per_atom": -0.048, "structure_is_from": "the Materials Project"}], "energy_above_that_mixture_meV_per_atom": 88}, "structure": {"origin_choice": 2, "cell": {"a": 10.258}, "sites": [["Na", "16c", 0, 0, 0], ["Mg", "16d", 0.5, 0.5, 0.5], ["F", "8a", 0.125, 0.125, 0.125], ["F", "48f", 0.4266, 0.125, 0.125]], "relaxed_in": "r²SCAN", "before_relaxation": {"source": "a calculated one from the Alexandria database", "space_group": "Fd-3m", "origin_choice": 2, "cell": {"a": 10.44}, "sites": [["Na", "16c", 0, 0, 0], ["Mg", "16d", 0.5, 0.5, 0.5], ["F", "8a", 0.125, 0.125, 0.125], ["F", "48f", 0.4273, 0.125, 0.125]]}}, "notes_on_the_results": {"notes": ["Through its 8 F, Na shares edges with 6 Na and 6 Mg. Through its 6 F, Mg shares edges with 6 Na, and corners with 6 Mg (Mg–F–Mg 135°).", "The relaxed crystal is itself among the listed phases, one from Alexandria.", "The magnetic order is undecided, since the lowest states are too close to rank with confidence.", "Its Fermi level lies less than 0.1 eV below a gap of about 7.9 eV, with 2 holes between them for every 22 atoms. The crystal's carriers and moments are those of holes in its anions' p bands. A functional without exact exchange spreads such holes too far, and so can a hybrid on the same symmetric structure. A real crystal would probably trap them, on single anions or in bonds between two, and not be a magnetic metal."]}, "run_times": {"relaxation_and_ground_state": ["The learned potential PET-MAD, first guess at the structure, which DFT may not use (22 atoms): 10 s on 4 vCPUs (Intel Xeon).", "r²SCAN single point, 4 runs (22 atoms, 4×4×4 k-mesh): from 9 s (light settings) to 19 s (spin-polarised) on 4 vCPUs (Intel Xeon), summing to 53 s.", "r²SCAN single point, 5 runs (spin-polarised): from 9 s (22 atoms, 7×7×7 k-mesh) to 23 s (44 atoms, 32 k-points, light settings) on 16 vCPUs (Intel Xeon), summing to 82 s.", "r²SCAN relaxation, 4 runs (spin-polarised): from 13 s (22 atoms, 5×5×5 k-mesh, 5 steps) to 2.1 min (44 atoms, 216 k-points, 2 steps) on 16 vCPUs (Intel Xeon), summing to 4.9 min.", "r²SCAN single point with band energies, 2 runs (22 atoms, 432 k-points, spin-polarised): 10 s (bands at 47 k-points) and 15 s (bands at 13 k-points) on 16 vCPUs.", "Together these used 1.9 vCPU-hours."]}}